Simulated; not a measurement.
{"formula": "GaHI4", "space_group": "P-1", "property": "electric field gradients and quadrupole couplings", "method": {"name": "r²SCAN+rVV10", "program": "dft", "known_error": "In our tests on 74 crystals, 83 quadrupole couplings of various elements lay typically 10% from the measured ones, and within 25% four times in five, though small ones can be far off."}, "notes": ["The gradients are for atoms at rest. Vzz is the tensor's principal value of largest size. A coupling is the size of eQVzz/h, for the isotope's tabulated quadrupole moment Q (Stone, IAEA, INDC(NDS)-0833, 2021). A site's number counts its element's sites in the structure's order.", "Spin–orbit coupling is left out, which can move the gradients at and beside I. In our tests it moved some heavy elements' by next to nothing, and Bi's in Bi₂Se₃ by over half.", "Our tests had no ²H.", "The remaining notes are on the crystal's structure and ground state.", "The gap of a halide in r²SCAN+rVV10 is typically 25 to 35% too narrow, by our tests.", "With spin–orbit coupling a gap in r²SCAN+rVV10 is usually too narrow, so it needn't be nearer the real one than the gap without."], "caution": "Some of these results are doubtful; see the notes after them.", "values": {"sites": {"Ga": {"Vzz_1e21_V_per_m2": -5.54, "asymmetry": 0.83, "isotope": "69Ga", "quadrupole_coupling_size_MHz": 22.9, "highest_NQR_line_MHz": 12.7}, "H": {"Vzz_1e21_V_per_m2": 0.46, "asymmetry": 0.06, "isotope": "2H", "quadrupole_coupling_size_MHz": 0.031, "highest_NQR_line_MHz": 0.024}, "I1": {"Vzz_1e21_V_per_m2": 68.1, "asymmetry": 0.05, "Vzz_axis": "towards a neighbouring Ga", "isotope": "127I", "quadrupole_coupling_size_MHz": 1133, "highest_NQR_line_MHz": 340}, "I2": {"Vzz_1e21_V_per_m2": -57.7, "asymmetry": 0.35, "Vzz_axis": "at 90° to the line to its nearest atom, an H", "isotope": "127I", "quadrupole_coupling_size_MHz": 960, "highest_NQR_line_MHz": 281}, "I3": {"Vzz_1e21_V_per_m2": -50.5, "asymmetry": 0.53, "Vzz_axis": "at 90° to the line to its nearest atom, an H", "isotope": "127I", "quadrupole_coupling_size_MHz": 840, "highest_NQR_line_MHz": 240}, "I4": {"Vzz_1e21_V_per_m2": 70.3, "asymmetry": 0.05, "Vzz_axis": "towards a neighbouring Ga", "isotope": "127I", "quadrupole_coupling_size_MHz": 1170, "highest_NQR_line_MHz": 351}}}, "structure": {"cell": {"a": 5.873, "b": 7.293, "c": 11.403, "alpha": 75.92, "beta": 71.97, "gamma": 67.15}, "sites": [["Ga", "2i", 0.2832, 0.2174, 0.2422], ["H", "2i", 0.3473, 0.5759, 0.6951], ["I", "2i", 0.1455, 0.9145, 0.3184], ["I", "2i", 0.1155, 0.4616, 0.8024], ["I", "2i", 0.3944, 0.3066, 0.4228], ["I", "2i", 0.6435, 0.1849, 0.0522]], "relaxed_in": "r²SCAN+rVV10", "starting_structure": "a calculated one from the Alexandria database"}, "ground_state": {"method": "r²SCAN+rVV10", "program": "dft", "energy_above_hull_meV_per_atom": 13, "magnetic_order": "none"}, "notes_on_the_results": {"notes": ["By Löwdin's projections, I1's p orbital along the axis of Vzz holds 1.43 electrons, and the two across it 1.91 each on average; I2's p orbital along the axis of Vzz holds 1.95 electrons, and the two across it 1.52 each on average; I4's p orbital along the axis of Vzz holds 1.42 electrons, and the two across it 1.90 each on average. These counts move charge from anions to cations, so they compare only between sites with like neighbours, and to about 0.03 electron. In our tests such counts followed large changes of a gradient, but not always those of about 10%.", "Where the asymmetry is near 1, Vzz's sign and axis say little.", "The remaining notes are on the crystal's structure and ground state.", "The crystal's relaxation moved far from the starting structure."]}, "run_times": {"this_property": ["r²SCAN+rVV10 single point with electric field gradients (12 atoms, 105 k-points): 16 s on 16 vCPUs (Intel Xeon).", "r²SCAN+rVV10 single point (12 atoms, 105 k-points): 27 s on 16 vCPUs (Intel Xeon).", "Together these used 11 vCPU-minutes."]}}